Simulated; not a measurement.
{"formula": "CuCr5S8", "space_group": "F-43m", "property": "relaxed structure and formation energy", "method": {"name": "r²SCAN", "program": "dft", "known_error": "On magnetic metals in our tests, it missed measured formation enthalpies by 0.08 eV per atom and volumes by 2% on average. Its competing phases and elements may have used any of our builds. Put on one zero, their energies agreed within 0.13 meV per atom in nine of ten, but about one magnetic run in fifty ended in another state."}, "notes": ["A learned potential took the relaxation's first steps, and DFT finished it. No distortion of lower symmetry was looked for, except any that an order of spins or orbitals brings, so the crystal may be unstable against one.", "The hull is built from a list of measured and predicted phases of these elements, in the same method. Most of those were relaxed by a learned potential and then loosely by DFT, which in a few left the potential's cell as it was.", "In our tests the cohesive energies of 22 transition metals missed by 0.4 eV per atom on average, and a compound carries its elements' errors in proportion.", "The states at the Fermi level are averaged over about 0.1 eV.", "A label such as Cr1 counts that element's sites, in the structure's order.", "The formation energy is relative to fcc Cu, antiferromagnetic bcc Cr and orthorhombic S₈.", "Our list of phases has no other structure of this formula, so none was compared.", "Without a U, r²SCAN can turn an insulating sulfide or selenide with moments into a metal, as r²SCAN did GaV₄S₈ in our tests, though most such metals had no gap in HSE06 either.", "r²SCAN can give a metal moments that are too large, or that the real one lacks, and can choose the wrong order.", "r²SCAN's large moments on Cr made several metals' volumes over 5% too large in our tests."], "caution": "Some of these results are doubtful; see the notes after them.", "values": {"formation_energy_eV_per_atom": -0.953, "energy_above_hull_meV_per_atom": 15, "cohesive_energy_eV_per_atom": 4.16, "band_gap_eV": 0.0, "states_at_fermi_level_per_eV_per_atom": 0.35, "unenhanced_sommerfeld_coefficient_mJ_per_K2_per_mol_of_atoms": 0.82, "density_g_per_cm3": 3.91, "volume_Å3_per_atom": 17.59, "magnetic_order": "ferromagnetic", "kind_of_order_is_decided_in_this_method": true, "net_moment_μB_per_formula_unit": 15.0, "dimensions_of_bonding": 3, "is_polar": false, "nearest_neighbours_Å": {"Cu–S": 2.29, "Cr–S": 2.31}, "neighbours": {"Cu": "4 S at 2.29 Å [CuS₄ tetrahedron]", "Cr1": "4 S at 2.31 Å [CrS₄ tetrahedron]", "Cr2": "6 S (3 at 2.39 and 3 at 2.43 Å) [CrS₆ octahedron, angles 84 to 94°]", "S1": "4 Cr (1 at 2.31 and 3 at 2.43 Å)", "S2": "1 Cu at 2.29 Å and 3 Cr at 2.39 Å"}, "shortest_distances_of_other_pairs_Å": {"Cr–Cr": 3.44}, "lowest_mixture_of_other_formulas": [{"formula": "Cr2S3", "space_group": "R-3", "share_of_atoms": 0.714, "formation_energy_eV_per_atom": -1.044, "structure_is_from": "the Materials Project"}, {"formula": "CuCr2S4", "space_group": "Fd-3m", "share_of_atoms": 0.25, "formation_energy_eV_per_atom": -0.89, "structure_is_from": "the Materials Project"}, {"formula": "Cu", "share_of_atoms": 0.036}], "energy_above_that_mixture_meV_per_atom": 15}, "structure": {"cell": {"a": 9.95}, "sites": [["Cu", "4a", 0, 0, 0], ["Cr", "4c", 0.25, 0.25, 0.25], ["Cr", "16e", 0.6277, 0.6277, 0.6277], ["S", "16e", 0.3841, 0.3841, 0.3841], ["S", "16e", 0.8673, 0.8673, 0.8673]], "relaxed_in": "r²SCAN", "before_relaxation": {"source": "a calculated one, made by putting other elements into a structure from the Materials Project or the Crystallography Open Database and relaxing it with the learned potential PET-OMat", "space_group": "F-43m", "cell": {"a": 9.936}, "sites": [["Cu", "4a", 0, 0, 0], ["Cr", "4c", 0.25, 0.25, 0.25], ["Cr", "16e", 0.6278, 0.6278, 0.6278], ["S", "16e", 0.3839, 0.3839, 0.3839], ["S", "16e", 0.8667, 0.8667, 0.8667]]}}, "notes_on_the_results": {"notes": ["Through its 4 S, Cu shares corners with 12 Cr. Through its 4 S, Cr1 shares corners with 12 Cr (Cr–S–Cr 121°). Through its 6 S, Cr2 shares edges with 6 Cr, and corners with 3 Cu and 3 Cr (Cr–S–Cr 121°).", "The Cr ions lie on a symmetry axis and, by a rough count from the net moment, may have their d level partly filled, and no run started from a Jahn–Teller distortion that alternates from ion to ion. So r²SCAN could have missed a gap that needs such a distortion, or an order of the orbitals or charges.", "Its Fermi level lies about 0.6 eV below a gap of about 0.4 eV, with 2 holes between them for every 14 atoms."]}, "run_times": {"relaxation_and_ground_state": ["The learned potential PET-OMat, first guess at the structure, which DFT may not use (14 atoms): 10 s on 4 vCPUs (AMD EPYC).", "r²SCAN single point, 4 runs (14 atoms, spin-polarised): from 17 s (4×4×4 k-mesh) to 30 s (7×7×7 k-mesh) on 4 vCPUs (AMD EPYC), summing to 89 s.", "r²SCAN single point, 11 runs (spin-polarised): from 11 s (14 atoms, 8×8×8 k-mesh) to 65 s (28 atoms, 256 k-points) on 16 vCPUs (AMD EPYC), summing to 6.3 min.", "r²SCAN relaxation, 3 runs (spin-polarised): from 16 s (14 atoms, 6×6×6 k-mesh, 5 steps) to 2.5 min (28 atoms, 96 k-points, 7 steps) on 16 vCPUs (AMD EPYC), summing to 3.3 min.", "r²SCAN single point with band energies, 2 runs (14 atoms, 8×8×8 k-mesh, spin-polarised): 16 s (bands at 2 k-points) and 21 s (bands at 45 k-points) on 16 vCPUs (AMD EPYC).", "Together these used 2.8 vCPU-hours."]}}